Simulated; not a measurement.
{"material": "amorphous Sb₆Se₈₀Te₁₄", "family": "infrared chalcogenide glasses", "design": {"base": "Se", "second": "Te", "second_percent": 14, "third": "Sb", "third_percent": 6, "fourth": null, "fourth_percent": 0}, "nominal_atomic_percent": {"Sb": 6.0, "Se": 80.0, "Te": 14.0}, "method": "One cell of this glass, which learned potentials quenched from the melt and DFT then relaxed. One cell's values scatter about the glass's. The melts were cooled under a load, which was chosen to bring six trial glasses near their measured densities. So fast a quench leaves more disorder than a real glass has, and the composition may really crystallise or unmix. VASP then calculated the cells in r²SCAN+rVV10 at one k-point, without spin. A cell counts as relaxed if no force is over 0.15 eV/Å. A learned potential proposes how the ions follow a strain or a field, and directions in which it slides are pinned. That can leave one cell's modulus a fifth too high. The moduli are Voigt's averages, an upper bound. Neighbours are counted within 0.4 Å of the sum of their covalent radii but not across four-membered rings, and their means are over the atoms. The mean bond length averages each kind of bond's median. The formation energy is from the elements' crystals and molecules, whose runs had their own cutoff and k-meshes, with no correction. The electrons' responses are plain r²SCAN's. The spectrum is of independent electrons on a finer mesh, with the empty bands raised by HSE06's shift. Tauc's line is fitted where α is 100,000 to 400,000 per cm. The index is at 1550 nm, from that spectrum alone. The index leaves out the defects' absorption, below the Tauc gap or under 0.25 eV in r²SCAN. A nearly gapless cell's index can be a fifth from the others'.", "check_against_measurements": {"summary": "Against measurements on chalcogenide films and glasses, this method's mean error, and its root-mean-square error in a change, were: density 3% low and 4% (32 cases, and 1 with no value); Young's modulus 14% low and 20% (32 cases); index 7% high and 11% (18 cases); dielectric constant κ 4% high and 24% (8 cases, and 2 with no value); Tauc gap 22% low and 29% (27 cases). Over amorphous materials of all sorts, they were 1% high and 2% for 50 bond lengths, and 1% high and 13% for 53 coordination numbers. Between like materials the Tauc gap did no better than predicting no change. There were too few cases to judge dielectric constant κ. No formation energy or thermal conductivity was compared.", "properties": {"density": {"bar": "met", "least_change_taken_as_resolved": "10%"}, "Young's modulus": {"bar": "missed, with an error in a change of 20%, against a bar of 13% and 44% for predicting no change", "least_change_taken_as_resolved": "22%"}, "refractive index": {"bar": "missed, with an error in a change of 11%, against a bar of 3.5% and 22% for predicting no change", "least_change_taken_as_resolved": "13%"}, "mean bond length": {"bar": "missed, with an error in a change of 2.7% among films, against a bar of 2% and 22% for predicting no change", "least_change_taken_as_resolved": "4%"}, "mean coordination number": {"bar": "missed, with an error in a change of 13% (15% among films), against a bar of 10% and 69% for predicting no change", "least_change_taken_as_resolved": "17%"}}, "failed": {"Tauc gap, between like materials": "an error in a change of 29%, against a bar of 9% and 24% for predicting no change"}}, "atoms_in_the_cell": {"Sb": 6, "Se": 80, "Te": 14}, "density_g_per_cm3": 4.624, "youngs_modulus_gpa": 12.425, "mean_coordination": 2.16, "mean_bond_length_angstrom": 2.491, "formation_energy_ev_per_atom": 0.071, "bulk_modulus_gpa": 10.929, "shear_modulus_gpa": 4.741, "failures": [], "structure_from_the_learned_potential": {"cubic_cell_side_angstrom": 14.713, "positions_angstrom": {"Sb": [[12.167, 14.052, 1.092], [11.01, 8.259, 1.997], [4.077, 14.308, 13.15], [0.292, 9.03, 1.182], [12.736, 10.954, 3.869], [12.134, 1.496, 13.173]], "Se": [[3.268, 2.214, 4.229], [14.504, 14.602, 7.315], [6.192, 12.33, 0.373], [13.457, 9.194, 10.805], [4.862, 5.42, 11.899], [13.111, 14.57, 10.688], [13.725, 3.538, 3.98], [0.831, 6.701, 5.079], [1.488, 4.709, 6.132], [3.145, 5.337, 7.659], [0.209, 2.779, 9.581], [10.23, 5.794, 7.605], [9.484, 7.155, 12.129], [2.708, 13.444, 2.974], [3.532, 1.723, 11.584], [5.161, 1.269, 3.287], [0.214, 8.009, 6.969], [8.352, 5.969, 8.922], [10.709, 14.044, 13.534], [7.098, 1.156, 11.48], [10.819, 10.291, 8.623], [8.865, 9.773, 1.896], [13.356, 11.078, 6.467], [1.0, 12.07, 12.264], [2.414, 10.61, 7.966], [8.21, 13.723, 8.308], [12.105, 1.939, 1.034], [0.94, 12.527, 14.554], [7.835, 7.783, 2.567], [9.11, 4.918, 0.357], [8.733, 13.757, 4.708], [5.4, 4.095, 13.748], [5.907, 11.452, 2.577], [11.55, 8.63, 4.484], [3.174, 10.384, 5.729], [7.608, 11.799, 9.546], [3.074, 2.295, 0.439], [12.865, 11.294, 11.53], [12.352, 5.156, 4.84], [7.85, 7.79, 4.935], [0.449, 9.922, 3.628], [0.466, 0.912, 10.952], [1.557, 13.574, 4.996], [10.274, 3.097, 12.183], [3.997, 9.558, 13.777], [13.792, 13.852, 3.663], [5.496, 2.755, 6.538], [3.369, 12.261, 11.771], [13.093, 7.805, 12.741], [10.226, 4.693, 3.891], [3.73, 1.213, 9.324], [8.038, 6.627, 13.856], [6.414, 13.723, 12.191], [14.175, 4.11, 12.972], [5.209, 5.09, 6.596], [5.592, 8.132, 5.309], [13.673, 6.789, 1.355], [6.19, 10.383, 13.744], [4.436, 7.738, 0.564], [11.685, 7.11, 9.022], [3.086, 12.948, 8.41], [4.719, 8.72, 10.82], [5.505, 10.465, 5.797], [12.486, 10.201, 0.969], [10.984, 8.589, 13.309], [7.37, 0.436, 1.381], [13.72, 13.025, 8.947], [5.259, 8.082, 8.572], [2.807, 7.769, 2.266], [14.568, 14.614, 14.709], [13.295, 3.991, 10.825], [6.344, 3.286, 2.413], [1.584, 7.318, 12.586], [8.617, 2.991, 13.839], [3.695, 13.712, 6.342], [5.899, 2.087, 8.745], [4.851, 4.996, 2.72], [9.826, 2.434, 4.406], [9.636, 11.64, 5.224], [11.489, 1.791, 7.931]], "Te": [[1.491, 1.726, 2.352], [0.328, 4.619, 1.904], [2.185, 8.677, 10.488], [2.19, 4.855, 12.124], [9.209, 2.238, 6.896], [14.032, 6.271, 8.668], [9.139, 13.61, 2.141], [11.306, 12.426, 7.154], [3.381, 4.905, 0.494], [10.008, 11.398, 10.722], [7.719, 8.51, 8.622], [12.593, 0.428, 5.677], [3.397, 10.964, 2.633], [9.197, 0.707, 10.051]]}}, "structure_relaxed_by_dft": {"cubic_cell_side_angstrom": 14.694, "positions_angstrom": {"Sb": [[12.374, 14.314, 1.359], [11.046, 8.347, 1.881], [3.9, 14.381, 13.254], [0.429, 9.075, 1.193], [12.832, 11.015, 3.776], [11.88, 1.398, 13.217]], "Se": [[3.355, 2.34, 4.137], [14.522, 0.021, 7.355], [6.19, 12.261, 0.398], [13.668, 9.19, 10.569], [4.47, 5.199, 11.339], [13.015, 14.514, 10.659], [13.895, 3.55, 3.728], [0.858, 6.662, 5.08], [1.59, 4.655, 6.07], [3.301, 5.334, 7.514], [14.347, 3.02, 9.385], [9.934, 5.238, 7.447], [10.216, 6.995, 11.673], [2.861, 13.381, 3.104], [3.332, 1.918, 11.827], [5.285, 1.378, 3.341], [0.34, 7.904, 7.028], [8.542, 5.332, 9.384], [10.909, 13.715, 13.826], [6.964, 1.147, 11.778], [10.733, 10.254, 8.46], [8.878, 9.834, 1.899], [13.453, 11.158, 6.378], [0.942, 11.917, 12.705], [2.907, 10.714, 8.428], [7.768, 13.6, 8.537], [11.871, 2.128, 1.005], [1.066, 12.698, 0.233], [7.906, 7.828, 2.659], [8.995, 5.523, 0.045], [8.564, 13.437, 4.424], [5.461, 4.803, 13.379], [5.954, 11.286, 2.557], [11.711, 8.726, 4.357], [3.386, 10.471, 6.165], [7.542, 11.607, 9.845], [3.381, 2.563, 0.336], [13.033, 11.296, 11.284], [12.352, 5.027, 4.59], [8.049, 7.755, 5.021], [0.523, 9.879, 3.674], [0.162, 1.214, 10.858], [1.551, 13.496, 5.037], [9.93, 2.944, 12.383], [3.962, 9.636, 13.789], [14.181, 14.184, 3.613], [5.461, 2.53, 6.705], [3.175, 12.323, 11.873], [13.334, 7.965, 12.718], [10.232, 4.441, 3.718], [3.464, 1.537, 9.532], [8.204, 6.718, 12.857], [6.105, 13.669, 12.095], [13.438, 4.357, 12.721], [5.363, 4.887, 6.488], [5.853, 8.124, 5.652], [13.753, 6.798, 1.135], [6.15, 10.403, 13.616], [4.584, 7.958, 0.7], [11.356, 7.067, 7.722], [3.023, 13.232, 8.621], [4.605, 7.617, 11.036], [5.72, 10.502, 6.026], [12.621, 10.251, 0.902], [11.17, 8.642, 13.121], [7.624, 0.46, 1.28], [13.799, 13.021, 8.938], [5.41, 7.767, 8.802], [2.928, 7.826, 2.382], [14.666, 0.087, 14.666], [12.528, 3.976, 10.503], [6.47, 3.38, 2.4], [1.586, 7.25, 12.836], [8.534, 3.272, 14.264], [3.601, 13.955, 6.567], [5.758, 2.083, 8.982], [5.033, 5.113, 2.687], [9.803, 2.183, 4.304], [9.774, 11.549, 5.04], [11.224, 1.5, 7.961]], "Te": [[1.754, 1.725, 2.111], [0.289, 4.545, 1.503], [1.771, 8.584, 10.681], [1.195, 4.758, 12.24], [9.021, 1.952, 6.729], [13.725, 6.317, 8.514], [9.375, 13.567, 1.914], [11.337, 12.4, 7.073], [3.466, 5.207, 0.496], [9.97, 11.291, 10.619], [7.88, 7.811, 9.396], [12.583, 0.565, 5.751], [3.444, 10.851, 2.853], [8.902, 0.562, 10.118]]}}, "run_times": ["melt and quench on a learned NEP in LAMMPS, and an anneal on PET-MAD-S 1.6, 6 runs (100 atoms): 984 to 1,015 s each on 4 vCPUs (AMD EPYC).", "r²SCAN+rVV10 relaxation in VASP, 6 runs (100 atoms): 864 to 2,783 s each on 16 vCPUs (AMD EPYC, Intel Xeon).", "r²SCAN response to a field in VASP, 2 runs (100 atoms): 3,344 to 3,828 s each on 16 vCPUs (AMD EPYC).", "r²SCAN+rVV10 force constants in VASP, 2 runs (100 atoms): 551 to 792 s each on 16 vCPUs (Intel Xeon).", "r²SCAN+rVV10 elastic constants in VASP, 5 runs (100 atoms): 937 to 3,634 s each on 16 vCPUs (AMD EPYC).", "HSE06 levels in VASP, 3 runs (100 atoms): 170 to 283 s each on 16 vCPUs (AMD EPYC).", "r²SCAN optical spectrum in VASP, 3 runs (100 atoms): 721 to 1,013 s each on 16 vCPUs (AMD EPYC).", "r²SCAN response to a field in VASP, with no result: 131 s on 16 vCPUs (AMD EPYC)."]}